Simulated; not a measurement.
{"formula": "ZnCO3", "space_group": "R-3c", "property": "the formation energy and the cohesive energy", "method": {"name": "the RPA on formation and cohesion, starting from the crystal as relaxed in r²SCAN", "program": "VASP 6.6.1", "as_run": ["VASP calculated the energy by the RPA, with exact exchange, on r²SCAN's orbitals, for the structure that r²SCAN relaxed, and moved no atom."], "by_quantity": ["formation energy, cohesive energy: RPA"], "in_general": "Exact exchange plus correlation in the random-phase approximation (RPA), on r²SCAN's orbitals, for the relaxed crystal, its elements and most free atoms, without vibrations. It takes metals and magnets. In our tests it missed 41 measured formation enthalpies by 0.05 eV per atom on average, and r²SCAN by 0.07. Twelve light insulators' cohesive energies were 0.1 to 0.4 eV per atom below the measurements in Goldzak et al. (2022). VASP gives the exchange and correlation energies. In a second check, our DFT code repeats them for the crystal and most elements, but no free atom. Our own scripts combine and extrapolate runs with several cutoffs, k-meshes, boxes and frozen cores.", "caveats": ["In our tests the RPA bound most nonmagnetic oxides and fluorides too weakly, usually by under 0.1 eV per atom, and at worst by about 0.2.", "The error is judged from the changes with the k-mesh and from tests against a second program. The cohesive energy's error also has an allowance for the free atoms, which is largest, and partly a guess, for an open d shell. Both errors leave out the RPA's own error.", "The RPA's orbitals, r²SCAN's and not PBEsol's, were chosen here partly because they matched measured energies and volumes slightly better, in tests that may have included this crystal."]}, "notes": ["VASP calculated the energy by the RPA, with exact exchange, on r²SCAN's orbitals, for the structure that r²SCAN relaxed, and moved no atom.", "The error is judged from the changes with the k-mesh and from tests against a second program. The cohesive energy's error also has an allowance for the free atoms, which is largest, and partly a guess, for an open d shell. Both errors leave out the RPA's own error. Between two forms of one formula the elements cancel, which usually leaves an error of 0.01 to 0.025 eV per atom. The calculations went as far as 54 k-points for ZnCO₃, with reduced cutoffs on the finest mesh."], "values": {"formation_energy_by_the_RPA_in_eV_per_atom": -1.61, "cohesive_energy_by_the_RPA_in_eV_per_atom": 4.73}, "structure": {"cell": {"a": 4.651, "c": 14.962}, "sites": [["Zn", "6b", 0, 0, 0], ["C", "6a", 0, 0, 0.25], ["O", "18e", 0.2763, 0, 0.25]], "relaxed_in": "r²SCAN", "starting_structure": "a measured one from the Crystallography Open Database"}, "notes_on_the_results": {"notes": ["Formation energy by the RPA: −1.61 ± 0.03 eV per atom, from hcp Zn (space group P6_3/mmc), graphite (space group P6_3/mmc) and O₂ molecules, whose energies were found beforehand. Solid Zn and C are as r²SCAN+rVV10 relaxed them.", "r²SCAN itself gives a formation energy of −1.574 eV per atom. In our tests the RPA bound most nonmagnetic oxides and fluorides too weakly, usually by under 0.1 eV per atom, and at worst by about 0.2.", "Cohesive energy by the RPA: 4.73 ± 0.05 eV per atom, from free atoms, without zero-point motion. For comparison, it gives 1.11 for hcp Zn, 7.10 for graphite and 2.46 for O₂ molecules, in eV per atom.", "r²SCAN itself gives a cohesive energy of 5.10 eV per atom. On the same structure as the RPA, exact exchange alone gives 3.0 eV per atom."], "on_the_method": {"uncertainty_of_the_calculation": {"formation energy": "0.03 eV per atom", "cohesive energy": "0.05 eV per atom"}}}, "run_times": {"this_calculation": ["Choice of k-meshes: 1 s on 4 vCPUs (AMD EPYC).", "VASP, r²SCAN ground state, 4 runs (10 atoms): from 13 s (2×2×2 k-mesh) to 2.0 min (864 k-points) on 16 vCPUs, summing to 3.3 min.", "VASP, RPA@r²SCAN total energy with its ground state (10 atoms, 2×2×2 k-mesh, 540 eV cutoff, all bands, 360 eV response cutoff): 9.9 min on 32 vCPUs (Intel Xeon).", "VASP, RPA@r²SCAN total energy at reduced cutoffs with its ground state, 2 runs (10 atoms, 400 eV cutoff, bands to 220 eV, 150 eV response cutoff): 63 s (2×2×2 k-mesh) and 4.4 min (3×3×3 k-mesh) on 16 vCPUs.", "VASP, RPA@r²SCAN total energy at reduced cutoffs with its ground state (10 atoms, 54 k-points, 400 eV cutoff, bands to 220 eV, 150 eV response cutoff): 8.8 min on 32 vCPUs (Intel Xeon).", "Together these used 12 vCPU-hours."]}}